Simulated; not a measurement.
{"material": "amorphous Al₇₀Si₃₀ oxynitride with 25% N", "nominal_atomic_percent": {"Al": 28.38, "N": 14.86, "O": 44.59, "Si": 12.16}, "how_its_cells_were_made": "The learned potential PET-MAD-S 1.6 cooled 6 melts of about 101 atoms (starting temperature 3800 to 4100 K) at 83 to 90 K/ps, with its pressure corrected to DFT's, to 45% of their starting temperature, and then to 300 K in a few ps. VASP, in r²SCAN+rVV10 without spin, then relaxed each glass's atoms and volume at 0 K. Springs kept the hot anions from pairing. So fast a quench leaves more disorder than a real glass has, and the composition may really crystallise or unmix.", "cells": 6, "density": {"method": "The volume that VASP's r²SCAN+rVV10 gave after the learned potential's quench.", "known_error": "It was 4% from the measured density (root mean square) in 45 oxide glasses and dense films.", "g_per_cm3": 2.99}, "thermal_conductivity": {"method": "Calculated by the harmonic theory of Allen and Feldman, in r²SCAN+rVV10 without spin, by our plane-wave PAW DFT code. That relaxed each cell's atoms again at its volume, to 0.003 eV/Å, and found its force constants by perturbation theory, at 500 eV and Γ. They were interpolated to 4×4×4 wavevectors, with the long-ranged forces of the Born charges. A mode's diffusivity sums its couplings to the others by the heat flux, and we gave that sum's delta function a Gaussian's standard deviation of 1.6 meV, which is four spacings of the lower half of the modes. The modes have Bose–Einstein statistics, and the structure is frozen at every temperature. Anharmonicity, the long free paths of sound waves, any electrons' heat and a film's interfaces are left out.", "known_error": "It usually reads low, and it failed its check on films. For about 55 bulk oxide glasses at room temperature, it gave a median 0.8 of the measured value, and 0.65 to 1.1 for eight in ten. About a quarter of those were measured as diffusivities, which we multiplied by our own heat capacities. For 19 oxide and nitride films the median was 0.8 too, but that range was 0.5 to 1.6, and it predicted the changes between one laboratory's films no better than assuming none. In–Zn and In–Ga–Zn oxides read 0.45 to 0.75, and no oxide of Hf or Zr could be checked. Other temperatures are nearly unchecked, and the cold values can be much lower still, as Si₃N₄'s was at 100 K.", "numerical_tests": "In tests on three to fourteen oxide cells each, other k-points, a higher cutoff or HSE06 moved the value at 300 K by under 2%. Twice the atoms moved Al₂O₃'s by 2%, and SiO₂'s by −1 ± 8%. VASP's force constants, with our own sum, agreed within 3% in two cells.", "cautions": ["Some of these results are doubtful; see the notes after them."], "at_300_k_w_per_m_k": 1.32, "its_standard_error_over_the_cells": 0.03, "by_cell_at_300_k_w_per_m_k": {"1": 1.35, "2": 1.41, "3": 1.3, "4": 1.31, "5": 1.22, "6": 1.32}, "thermal_diffusivity_at_300_k_mm2_per_s": 0.581, "by_temperature_w_per_m_k": {"100 K": 0.507, "150 K": 0.802, "200 K": 1.03, "250 K": 1.19, "300 K": 1.32, "400 K": 1.48, "500 K": 1.57, "600 K": 1.63}, "notes_on_the_results": {"cautions": ["In cell 1, some interpolated modes away from Γ are imaginary, and are left out.", "In cells 1, 3, 5 and 6, halving or doubling the Gaussian changes the value at 100 K by 11 to 14%."]}}, "minimum_thermal_conductivity": {"method": "Cahill and Pohl's formula, for comparison, with the speeds of sound from Voigt's averages of VASP's r²SCAN+rVV10 elastic constants. For those a learned potential proposed how the ions follow a strain.", "known_error": "For about 75 oxides and nitrides, the value at 300 K was a median 1.0 times the measured one, and 0.7 to 1.6 for eight in ten. Such cells' Young's moduli average about a fifth under the measured ones, so the speeds are probably a tenth low.", "longitudinal_and_transverse_speeds_km_per_s": [8.15, 4.54], "at_300_k_w_per_m_k": 1.4, "at_high_temperature_w_per_m_k": 1.9}, "thermodynamics": {"method": "Our harmonic sums over the same r²SCAN+rVV10 modes of our DFT code, at constant volume.", "known_error": "They weren't checked against measurements. They leave out anharmonicity, expansion, the glass transition and the configurational entropy.", "heat_capacity_j_per_g_k": {"100 K": 0.211, "150 K": 0.378, "200 K": 0.529, "250 K": 0.655, "300 K": 0.757, "400 K": 0.904, "500 K": 0.997, "600 K": 1.06}, "vibrational_entropy_at_300_k_j_per_k_and_mole_of_atoms": 12.4, "zero_point_energy_mev_per_atom": 97.0}, "vibrations": {"method": "Our sums over the same harmonic r²SCAN+rVV10 modes and Allen–Feldman diffusivities of our DFT code, with the cells pooled. A participation ratio is 1 where all atoms share a mode's energy equally.", "known_error": "They weren't checked against measurements. In four cells of various glasses, VASP's wavenumbers agreed within about 5 cm⁻¹ (root mean square). So small a cell describes the lowest band poorly, and overstates a localised mode's participation ratio.", "columns": ["per cent of the modes", "their mean diffusivity in mm²/s", "per cent of the conductivity at 300 K", "their mean participation ratio at Γ", "per cent of the infrared intensity at Γ, by the Born charges of every cell"], "by_wavenumber_per_cm": {"0 to 100": [1.9, 1.605, 8.6, 0.33, 0.3], "100 to 200": [9.6, 0.798, 20.5, 0.47, 1.2], "200 to 300": [14.1, 0.69, 24.1, 0.49, 3.5], "300 to 400": [14.2, 0.599, 18.9, 0.49, 6.1], "400 to 500": [12.0, 0.502, 11.6, 0.48, 9.9], "500 to 600": [10.6, 0.423, 7.2, 0.43, 10.5], "600 to 700": [9.8, 0.313, 4.0, 0.36, 15.7], "700 to 800": [8.9, 0.244, 2.3, 0.28, 16.9], "800 to 900": [7.6, 0.233, 1.5, 0.21, 15.2], "900 to 1000": [5.7, 0.225, 0.8, 0.15, 10.5], "1000 to 1100": [3.7, 0.197, 0.3, 0.09, 6.5], "1100 to 1200": [1.5, 0.133, 0.1, 0.04, 2.8], "1200 to 1300": [0.3, 0.064, 0.0, 0.02, 1.0]}}, "dielectric_response": {"method": "Perturbation theory in r²SCAN+rVV10 by our DFT code, on a shifted 2×2×2 mesh, with the ions' part from the harmonic modes at Γ. One soft mode can dominate that part in a cell, so these are medians over every cell.", "known_error": "These weren't themselves checked against measurements. In 356 oxide cells both constants were a median 2% above those of a method in VASP, whose static constant erred by about 25% against measured oxides. That one was 1.6 to 1.8 times too high for five of nine films with much La or Zr, and only 0.4 to 0.6 of the four highest measured constants, those of Nb₂O₅, SrTa₂O₆, LaLuO₃ and a bismuth borate.", "electronic_dielectric_constant": 3.05, "static_dielectric_constant": 8.06, "mean_born_charges_e": {"Al": 2.76, "N": -2.18, "O": -1.88, "Si": 3.13}}, "run_times": ["r²SCAN+rVV10 relaxation, perturbation theory with a field and Allen–Feldman sums in our DFT code, 6 runs (99 to 101 atoms): 332 to 402 s each on 16 vCPUs (AMD EPYC)."]}